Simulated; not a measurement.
{"formula": "ZrNbSn", "space_group": "I4/mmm", "property": "Mössbauer parameters", "of": {"nucleus": "119Sn"}, "method": {"name": "r²SCAN", "program": "dft", "known_error": "In our tests its isomer shifts missed 27 measured ones by 0.12 mm/s on average, and its splittings were typically a quarter off, and too large for tin(II)."}, "notes": ["The parameters are for atoms at rest. Velocities are for the γ ray of 23.87 keV. The splitting has the sign of eQVzz, for the excited level's tabulated quadrupole moment Q of −132 mb (Stone, IAEA, INDC(NDS)-0833, 2021).", "The isomer shift is against CaSnO₃ or SnO₂, from the density at the nucleus by a straight line that is fitted to the measured shifts of 27 sites. How well it ranks similar crystals hasn't been tested.", "Spin–orbit coupling is left out, which can move the gradients at and beside Sn. In our tests it moved some heavy elements' by next to nothing, and Bi's in Bi₂Se₃ by over half."], "values": {"sites": {"Sn": {"isomer_shift_mm_per_s": 1.66, "quadrupole_splitting_mm_per_s": 0.27, "Vzz_1e21_V_per_m2": -3.22, "asymmetry": 0, "Vzz_axis": "along c (towards a neighbouring Zr)"}}}, "structure": {"cell": {"a": 4.051, "c": 15.545}, "sites": [["Zr", "4e", 0, 0, 0.1725], ["Nb", "4c", 0, 0.5, 0], ["Sn", "4e", 0, 0, 0.3631]], "relaxed_in": "r²SCAN", "starting_structure": "a calculated one from the Alexandria database"}, "ground_state": {"method": "r²SCAN", "program": "dft", "energy_above_hull_meV_per_atom": 0, "magnetic_order": "none"}, "notes_on_the_results": {"notes": ["By Löwdin's projections, Sn's valence shell holds 1.28 s and 3.15 p electrons, of which the p orbital along the axis of Vzz holds 1.10 electrons, and the two across it 1.03 each on average. These counts move charge from anions to cations, so they compare only between sites with like neighbours, and to about 0.03 electron. In our tests an imbalance of under 0.2 electron followed the gradient poorly. In a few test crystals an s electron was worth about +3.6 mm/s of shift, and a p electron −0.4."]}, "run_times": {"this_property": ["r²SCAN single point with electric field gradients (6 atoms, 3,087 k-points): 12 s on 16 vCPUs (AMD EPYC).", "r²SCAN single point with electric field gradients (6 atoms, 1,600 k-points): 20 s on 4 vCPUs (AMD EPYC).", "r²SCAN single point (6 atoms, 800 k-points): 17 s on 4 vCPUs (AMD EPYC).", "Together these used 5.7 vCPU-minutes."]}}